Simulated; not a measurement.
{"material": "ScB₁₂ on H-terminated diamond(111)", "family": "contacts to diamond", "design": {"semiconductor": "diamond", "face": "(111)", "contact": "ScB12", "termination": "H"}, "name": "ScB₁₂ on H-terminated diamond(111)", "semiconductor": "diamond", "semiconductor_face": "(111)", "contact": "ScB12", "contact_structure": "relaxed from COD 1511397", "contact_space_group": "Fm-3m", "spin": "none, so any magnetic order is left out", "terminating_element": "H", "segregated_element": null, "method": "Periodic cells of alternating semiconductor and contact, each with two interfaces and its own orientation of the contact, which takes the strain. The learned potential PET-MAD chose each cell's endings and arrangement. Our DFT code then relaxed all but the semiconductor's middle in r²SCAN (PAW, 480 eV). A barrier joins r²SCAN's Fermi level to the bulk's HSE06 band edges through the electrostatic potential in that middle, with spin–orbit coupling in the valence edge. It and the interface energy are means of the cell's two interfaces. The interface energy is against the bulk semiconductor and the strained contact, whose strain energy is the learned potential's, at the chemical potentials given, which are in the middle of any range that is left free, and against the pure element for any added atoms. That with no reservoir has each cell at the potentials that favour it least, of those that the two crystals allow. A relaxation has settled once its forces are under 0.12 eV/Å and the next step promises under 0.03 eV, or once they are under 0.35 eV/Å and two steps have gained under 0.03 eV.", "check_against_measurements": {"summary": "This method failed its comparison with measurements on such contacts. Against published hole barriers of 38 contacts on bare or terminated diamond, it was 0.62 eV off (root mean square), and 0.31 eV too high on average. The difference between two contacts or terminations was 0.66 eV off, which ties with the 0.67 eV of predicting none. Compounds and interface energies are unchecked. That comparison came before terminated faces were made to keep their order, and a rerun of most of those cases was no better. The calculated gap is 5.30 eV, against a measured 5.47 (as quoted by Baumann and Nemanich, Journal of Applied Physics 83, 2072, 1998). So these values are this method's, and aren't known to be a real contact's.", "properties": {}}, "notes": ["every interface is clean and at 0 K; the search lets the outer 3 to 4 Å of each crystal mix, which for a reactive metal can take up most or all of the contact, as that may be only 11 Å thick", "the search is short and can miss the lowest arrangement, and the barriers have no image lowering or band bending", "the k-mesh is shifted to leave out the zone's centre, so states at a band's very edge aren't sampled; a negative barrier means that the Fermi level lies in the band, and its size is rough", "VASP supplied the band edges' small steps from the k-mesh to the true extrema, and the spin–orbit shift", "each face has one terminating atom for each of its outer atoms, and the search favoured arrangements that keep that layer on it under the contact"], "caution": "Some of these results are doubtful; see the notes after them.", "electron_barrier_eV": 4.81, "hole_barrier_eV": 0.49, "hse06_band_gap_eV": 5.3, "interface_energy_J_per_m2": 1.43, "interface_energy_with_no_reservoir_J_per_m2": 1.52, "values_are": "means over the cells", "cells_without_a_result": 0, "barrier_standard_error_eV": 0.1, "barrier_standard_error_is": "from the 0.14 eV by which such a contact's cells usually scatter", "chemical_potentials_against_the_elements_eV": {"C": 0.0, "Sc": -1.49, "B": -0.12}, "cells": [{"contact_face": "(311)", "contact_strains_percent": [0.5, -3.8], "area_angstrom2": 43.9, "formula": "C160H16B68Sc6", "electron_barrier_eV": 4.81, "hole_barrier_eV": 0.49, "interface_energy_J_per_m2": 1.44, "k_mesh": [6, 4, 1], "largest_force_eV_per_angstrom": 0.156, "relaxation_settled": true, "thickest_mixed_layer_angstrom": 0.0, "contact_atoms": 74, "contact_atoms_over_3.6_angstrom_from_the_semiconductors": 74, "structure_from_the_learned_potential": {"lattice_angstrom": [[-5.035, 0.0, 0.0], [2.518, -8.722, 0.0], [2.316, -0.593, 37.504]], "species": ["B", "B", "B", "B", "B", "Sc", "B", "B", "B", "B", "B", "B", "B", "B", "B", "B", "B", "B", "Sc", "B", "B", "B", "B", "H", "H", "H", "H", "H", "H", "H", "H", "C", "C", "C", "C", "C", "C", "C", "C", "C", "C", "C", "C", "C", "C", "C", "C", "C", "C", "C", "C", "C", "C", "C", "C", "C", "C", "C", "C", "C", "C", "C", "C", "C", "C", "C", "C", "C", "C", "C", "C", "C", "C", "C", "C", "C", "C", "C", "C", "C", "C", "C", "C", "C", "C", "C", "C", "C", "C", "C", "C", "C", "C", "C", "C", "C", "C", "C", "C", "C", "C", "C", "C", "C", "C", "C", "C", "C", "C", "C", "C", "C", "C", "C", "C", "C", "C", "C", "C", "C", "C", "C", "C", "C", "C", "C", "C", "C", "C", "C", "C", "C", "C", "C", "C", "C", "C", "C", "C", "C", "C", "C", "C", "C", "C", "C", "C", "C", "C", "C", "C", "C", "C", "C", "C", "C", "C", "C", "C", "C", "C", "C", "C", "C", "C", "C", "C", "C", "C", "C", "C", "C", "C", "C", "C", "C", "C", "C", "C", "C", "C", "C", "C", "C", "C", "C", "C", "C", "C", "C", "C", "H", "H", "H", "H", "H", "H", "H", "H", "B", "B", "B", "B", "Sc", "B", "B", "B", "B", "B", "B", "B", "B", "B", "B", "B", "B", "Sc", "B", "B", "B", "B", "B", "B", "B", "B", "B", "B", "B", "B", "Sc", "B", "B", "B", "B", "B", "B", "B", "B", "B", "B", "B", "B", "Sc", "B", "B", "B", "B", "B", "B", "B"], "cartesian_positions_angstrom": [[-4.322, -0.433, -14.795], [0.739, -6.255, -14.632], [-0.238, -3.342, -14.77], [-1.053, -6.234, -14.68], [-1.022, -0.538, -14.723], [-2.701, -4.189, -14.553], [-0.984, -7.887, -14.047], [-0.215, -4.863, -14.036], [0.461, -1.934, -13.931], [-1.232, -2.126, -13.929], [0.754, -7.926, -13.975], [1.557, -6.688, -13.008], [-1.637, -6.728, -12.941], [0.866, -5.106, -12.646], [-2.117, -2.389, -12.442], [-0.223, -8.0, -12.442], [-0.842, -5.125, -12.35], [-3.847, -2.119, -12.35], [-0.287, -0.328, -12.409], [-2.849, -0.882, -12.025], [-3.377, -3.658, -12.074], [0.016, -6.427, -11.923], [-1.79, -3.928, -11.9], [-2.516, -5.814, -9.556], [0.007, -1.47, -9.549], [-3.782, -3.643, -9.559], [-1.252, -3.633, -9.555], [0.007, -5.803, -9.548], [-2.525, -1.457, -9.554], [1.257, -7.983, -9.539], [-1.249, -7.992, -9.544], [-2.52, -5.813, -8.455], [-1.258, -3.635, -8.454], [-3.779, -3.638, -8.458], [0.0, -1.452, -8.446], [-0.0, -5.813, -8.444], [-2.518, -1.453, -8.452], [1.26, -7.993, -8.439], [-1.256, -7.991, -8.444], [-2.52, -2.91, -7.967], [-1.262, -5.088, -7.964], [-1.259, -0.728, -7.961], [-2.515, -7.263, -7.957], [0.002, -7.264, -7.952], [1.26, -5.088, -7.961], [0.001, -2.908, -7.966], [-3.774, -0.725, -7.962], [-2.513, -7.268, -6.407], [-0.001, -2.901, -6.42], [1.264, -5.089, -6.415], [-1.258, -0.727, -6.413], [-2.522, -2.905, -6.421], [0.004, -7.264, -6.414], [-1.257, -5.085, -6.418], [-3.778, -0.73, -6.416], [-1.264, -2.184, -5.906], [2.519, -8.724, -5.9], [-3.777, -2.182, -5.903], [-0.001, -8.716, -5.901], [1.261, -6.541, -5.904], [-2.514, -4.356, -5.908], [-1.252, -6.538, -5.906], [0.003, -4.357, -5.91], [-1.267, -2.183, -4.365], [-3.777, -2.184, -4.365], [-0.0, -8.726, -4.356], [0.001, -0.003, -4.363], [1.256, -6.546, -4.366], [-2.524, -4.363, -4.368], [-0.003, -4.361, -4.367], [-1.262, -6.544, -4.367], [-0.003, -1.459, -3.856], [1.263, -7.998, -3.851], [-0.003, -5.815, -3.855], [-2.524, -1.459, -3.847], [-1.262, -7.996, -3.85], [-2.522, -5.817, -3.853], [-3.78, -3.636, -3.852], [-1.265, -3.637, -3.854], [0.0, -1.454, -2.313], [1.259, -7.995, -2.313], [0.0, -5.814, -2.313], [-2.518, -1.454, -2.313], [-1.259, -7.995, -2.313], [-2.518, -5.814, -2.313], [-3.777, -3.634, -2.313], [-1.259, -3.634, -2.313], [-3.777, -0.727, -1.799], [-2.518, -7.268, -1.799], [1.259, -5.088, -1.799], [-1.259, -0.727, -1.799], [0.0, -7.268, -1.799], [-1.259, -5.088, -1.799], [-2.518, -2.907, -1.799], [0.0, -2.907, -1.799], [-3.777, -0.727, -0.257], [-2.518, -7.268, -0.257], [1.259, -5.088, -0.257], [-1.259, -0.727, -0.257], [0.0, -7.268, -0.257], [-1.259, -5.088, -0.257], [-2.518, -2.907, -0.257], [0.0, -2.907, -0.257], [-2.518, 0.0, 0.257], [-1.259, -6.541, 0.257], [-2.518, -4.361, 0.257], [0.0, 0.0, 0.257], [1.259, -6.541, 0.257], [0.0, -4.361, 0.257], [-1.259, -2.18, 0.257], [-3.777, -2.18, 0.257], [-2.518, 0.0, 1.799], [-1.259, -6.541, 1.799], [-2.518, -4.361, 1.799], [0.0, 0.0, 1.799], [1.259, -6.541, 1.799], [0.0, -4.361, 1.799], [-1.259, -2.18, 1.799], [-3.777, -2.18, 1.799], [1.259, -7.995, 2.313], [0.0, -5.814, 2.313], [-1.259, -3.634, 2.313], [-1.259, -7.995, 2.313], [-2.518, -5.814, 2.313], [-3.777, -3.634, 2.313], [0.0, -1.454, 2.313], [-2.518, -1.454, 2.313], [1.257, -7.993, 3.849], [-0.002, -5.819, 3.852], [-1.262, -3.632, 3.85], [-1.262, -7.996, 3.854], [-2.52, -5.82, 3.855], [-3.779, -3.632, 3.852], [-0.003, -1.456, 3.856], [-2.522, -1.454, 3.854], [-1.263, -0.726, 4.369], [-3.78, -0.728, 4.367], [-0.002, -7.272, 4.37], [-0.003, -2.91, 4.369], [1.256, -5.086, 4.367], [-2.52, -7.274, 4.371], [-1.26, -5.084, 4.37], [-2.519, -2.908, 4.37], [-3.778, -0.728, 5.909], [-1.261, -0.727, 5.91], [-0.004, -2.904, 5.907], [-2.519, -7.266, 5.907], [-1.261, -5.089, 5.911], [-2.521, -2.902, 5.909], [-0.001, -7.269, 5.909], [1.259, -5.092, 5.907], [-1.261, -2.181, 6.422], [-0.002, 0.004, 6.425], [-1.26, -6.542, 6.423], [1.258, -6.544, 6.422], [-3.781, -2.183, 6.424], [-2.52, -4.357, 6.422], [0.0, -4.358, 6.423], [-2.518, 0.001, 6.426], [1.262, -6.539, 7.96], [-1.26, -2.174, 7.963], [-3.778, -2.179, 7.965], [-2.516, -4.359, 7.966], [-2.519, -0.001, 7.966], [-5.034, -0.002, 7.966], [-1.259, -6.538, 7.962], [-0.002, -4.36, 7.966], [-1.259, -3.627, 8.48], [-1.258, -7.99, 8.475], [-3.778, -3.634, 8.479], [-0.002, -1.456, 8.477], [0.002, -5.815, 8.474], [1.258, -7.992, 8.478], [-2.519, -1.454, 8.479], [-2.518, -5.813, 8.475], [-1.261, -7.988, 10.02], [0.001, -1.452, 10.022], [-0.002, -5.817, 10.02], [-2.515, -5.814, 10.018], [-2.518, -1.451, 10.026], [-3.777, -3.633, 10.026], [1.261, -7.994, 10.027], [-1.261, -3.635, 10.031], [-0.0, -2.908, 10.502], [-2.52, -2.906, 10.508], [-1.257, -5.092, 10.505], [0.001, -7.268, 10.51], [-2.518, -7.265, 10.515], [1.258, -5.091, 10.497], [-1.256, -0.725, 10.514], [-3.778, -0.72, 10.512], [-1.262, -5.105, 11.605], [0.016, -2.892, 11.605], [-2.527, -2.902, 11.612], [0.004, -7.278, 11.61], [-2.522, -7.264, 11.615], [1.256, -5.095, 11.598], [-1.254, -0.726, 11.614], [-3.778, -0.703, 11.611], [0.55, -8.317, 13.937], [-2.686, -5.798, 13.969], [-1.044, -8.573, 14.138], [-3.041, -2.632, 14.064], [-0.474, -3.192, 14.452], [-4.037, -1.392, 14.387], [1.502, -7.113, 14.351], [-2.303, -1.133, 14.473], [-2.945, -4.232, 14.491], [-1.836, -7.126, 14.711], [0.7, -5.511, 14.987], [-1.144, -5.55, 15.056], [-1.953, -4.315, 16.02], [-1.423, -1.393, 15.965], [0.272, -1.574, 15.972], [-2.946, -7.375, 16.069], [-3.692, -4.35, 16.097], [-0.383, -8.053, 16.614], [-1.217, -2.978, 16.766], [1.28, -6.002, 16.732], [-0.446, -0.171, 16.813], [-1.959, -5.999, 16.668], [0.518, -3.079, 16.842], [-2.154, -1.626, 17.495], [-3.815, -1.633, 17.507], [-4.538, -0.285, 18.284], [0.501, -6.23, 18.226], [-1.223, -6.17, 18.19], [-0.36, -3.304, 18.316], [-1.198, -0.433, 18.446], [-2.883, -4.145, 18.599], [-1.184, -7.741, 18.987], [-0.388, -4.861, 18.994], [-1.424, -2.091, 18.996], [0.273, -1.788, 19.101], [0.546, -7.798, 19.087], [-2.02, -6.411, 19.774], [1.36, -6.418, 19.779], [0.551, -5.029, 20.457], [-2.246, -2.326, 20.449], [-3.942, -2.016, 20.555], [-0.374, -7.969, 20.561], [-1.177, -5.096, 20.573], [-0.367, 0.03, 20.943], [-3.712, -3.675, 21.101], [-2.873, -0.808, 21.232], [-1.232, -6.671, 21.359], [0.492, -6.588, 21.329], [-2.017, -3.826, 21.265], [0.357, -2.483, 22.049], [-1.303, -2.474, 22.044]]}, "structure_relaxed_in_r2scan": {"lattice_angstrom": [[-5.035, 0.0, 0.0], [2.518, -8.722, 0.0], [2.316, -0.558, 37.863]], "species": ["B", "B", "B", "B", "B", "Sc", "B", "B", "B", "B", "B", "B", "B", "B", "B", "B", "B", "B", "Sc", "B", "B", "B", "B", "H", "H", "H", "H", "H", "H", "H", "H", "C", "C", "C", "C", "C", "C", "C", "C", "C", "C", "C", "C", "C", "C", "C", "C", "C", "C", "C", "C", "C", "C", "C", "C", "C", "C", "C", "C", "C", "C", "C", "C", "C", "C", "C", "C", "C", "C", "C", "C", "C", "C", "C", "C", "C", "C", "C", "C", "C", "C", "C", "C", "C", "C", "C", "C", "C", "C", "C", "C", "C", "C", "C", "C", "C", "C", "C", "C", "C", "C", "C", "C", "C", "C", "C", "C", "C", "C", "C", "C", "C", "C", "C", "C", "C", "C", "C", "C", "C", "C", "C", "C", "C", "C", "C", "C", "C", "C", "C", "C", "C", "C", "C", "C", "C", "C", "C", "C", "C", "C", "C", "C", "C", "C", "C", "C", "C", "C", "C", "C", "C", "C", "C", "C", "C", "C", "C", "C", "C", "C", "C", "C", "C", "C", "C", "C", "C", "C", "C", "C", "C", "C", "C", "C", "C", "C", "C", "C", "C", "C", "C", "C", "C", "C", "C", "C", "C", "C", "C", "C", "H", "H", "H", "H", "H", "H", "H", "H", "B", "B", "B", "B", "Sc", "B", "B", "B", "B", "B", "B", "B", "B", "B", "B", "B", "B", "Sc", "B", "B", "B", "B", "B", "B", "B", "B", "B", "B", "B", "B", "Sc", "B", "B", "B", "B", "B", "B", "B", "B", "B", "B", "B", "B", "Sc", "B", "B", "B", "B", "B", "B", "B"], "cartesian_positions_angstrom": [[-4.256, -0.39, -15.02], [0.688, -6.357, -14.906], [-0.145, -3.348, -14.942], [-1.065, -6.178, -14.872], [-0.922, -0.583, -14.784], [-2.654, -4.229, -14.674], [-0.893, -7.83, -14.262], [-0.098, -4.87, -14.203], [0.425, -1.826, -14.131], [-1.231, -2.196, -14.153], [0.828, -7.939, -14.076], [1.627, -6.602, -13.272], [-1.638, -6.694, -13.176], [0.88, -5.096, -12.68], [-2.191, -2.427, -12.71], [-0.265, -8.032, -12.582], [-0.833, -5.169, -12.545], [-3.883, -2.089, -12.589], [-0.296, -0.276, -12.47], [-2.826, -0.922, -12.18], [-3.422, -3.59, -12.167], [0.085, -6.483, -12.13], [-1.932, -4.098, -12.076], [-2.518, -5.805, -9.564], [0.004, -1.466, -9.564], [-3.772, -3.634, -9.56], [-1.26, -3.636, -9.56], [-0.0, -5.807, -9.558], [-2.518, -1.46, -9.56], [1.251, -7.992, -9.561], [-1.252, -7.992, -9.561], [-2.518, -5.813, -8.462], [-1.257, -3.634, -8.459], [-3.776, -3.633, -8.46], [0.001, -1.454, -8.457], [0.0, -5.81, -8.455], [-2.518, -1.456, -8.455], [1.259, -7.995, -8.452], [-1.258, -7.994, -8.456], [-2.517, -2.91, -7.968], [-1.261, -5.086, -7.97], [-1.258, -0.728, -7.974], [-2.517, -7.266, -7.973], [0.001, -7.264, -7.972], [1.26, -5.085, -7.969], [0.001, -2.908, -7.971], [-3.776, -0.726, -7.973], [-2.514, -7.266, -6.423], [0.002, -2.903, -6.422], [1.261, -5.085, -6.422], [-1.257, -0.721, -6.423], [-2.515, -2.904, -6.42], [0.004, -7.266, -6.422], [-1.255, -5.085, -6.422], [-3.774, -0.722, -6.423], [-1.257, -2.175, -5.91], [2.52, -8.719, -5.91], [-3.774, -2.176, -5.91], [0.003, -8.718, -5.909], [1.263, -6.539, -5.911], [-2.514, -4.359, -5.91], [-1.255, -6.539, -5.911], [0.003, -4.357, -5.908], [-1.263, -2.181, -4.368], [-3.78, -2.183, -4.368], [-0.001, -8.723, -4.367], [-0.002, -0.002, -4.368], [1.256, -6.545, -4.369], [-2.519, -4.364, -4.368], [-0.001, -4.366, -4.366], [-1.263, -6.547, -4.369], [-0.003, -1.456, -3.854], [1.258, -7.998, -3.854], [-0.003, -5.821, -3.854], [-2.522, -1.455, -3.854], [-1.26, -7.999, -3.854], [-2.52, -5.818, -3.854], [-3.778, -3.637, -3.854], [-1.259, -3.636, -3.854], [0.0, -1.454, -2.313], [1.259, -7.995, -2.313], [0.0, -5.814, -2.313], [-2.518, -1.454, -2.313], [-1.259, -7.995, -2.313], [-2.518, -5.814, -2.313], [-3.777, -3.634, -2.313], [-1.259, -3.634, -2.313], [-3.777, -0.727, -1.799], [-2.518, -7.268, -1.799], [1.259, -5.088, -1.799], [-1.259, -0.727, -1.799], [0.0, -7.268, -1.799], [-1.259, -5.088, -1.799], [-2.518, -2.907, -1.799], [0.0, -2.907, -1.799], [-3.777, -0.727, -0.257], [-2.518, -7.268, -0.257], [1.259, -5.088, -0.257], [-1.259, -0.727, -0.257], [0.0, -7.268, -0.257], [-1.259, -5.088, -0.257], [-2.518, -2.907, -0.257], [0.0, -2.907, -0.257], [-2.518, 0.0, 0.257], [-1.259, -6.541, 0.257], [-2.518, -4.361, 0.257], [0.0, 0.0, 0.257], [1.259, -6.541, 0.257], [0.0, -4.361, 0.257], [-1.259, -2.18, 0.257], [-3.777, -2.18, 0.257], [-2.518, 0.0, 1.799], [-1.259, -6.541, 1.799], [-2.518, -4.361, 1.799], [0.0, 0.0, 1.799], [1.259, -6.541, 1.799], [0.0, -4.361, 1.799], [-1.259, -2.18, 1.799], [-3.777, -2.18, 1.799], [1.259, -7.995, 2.313], [0.0, -5.814, 2.313], [-1.259, -3.634, 2.313], [-1.259, -7.995, 2.313], [-2.518, -5.814, 2.313], [-3.777, -3.634, 2.313], [0.0, -1.454, 2.313], [-2.518, -1.454, 2.313], [1.256, -7.996, 3.853], [-0.002, -5.815, 3.854], [-1.26, -3.632, 3.854], [-1.261, -7.996, 3.853], [-2.517, -5.819, 3.854], [-3.776, -3.635, 3.854], [-0.003, -1.454, 3.853], [-2.52, -1.451, 3.853], [-1.26, -0.728, 4.369], [-3.78, -0.728, 4.368], [-0.002, -7.269, 4.368], [0.001, -2.907, 4.367], [1.26, -5.09, 4.366], [-2.52, -7.273, 4.37], [-1.26, -5.087, 4.366], [-2.518, -2.904, 4.367], [-3.778, -0.727, 5.908], [-1.26, -0.728, 5.909], [-0.002, -2.909, 5.908], [-2.521, -7.269, 5.911], [-1.262, -5.089, 5.907], [-2.521, -2.906, 5.908], [-0.003, -7.268, 5.908], [1.258, -5.088, 5.908], [-1.26, -2.182, 6.422], [-0.001, -0.002, 6.422], [-1.262, -6.542, 6.424], [1.256, -6.542, 6.423], [-3.779, -2.18, 6.422], [-2.519, -4.36, 6.421], [-0.002, -4.363, 6.42], [-2.519, -0.001, 6.42], [1.259, -6.541, 7.964], [-1.261, -2.181, 7.963], [-3.778, -2.181, 7.964], [-2.522, -4.363, 7.964], [-2.517, -0.002, 7.961], [-5.038, -0.001, 7.963], [-1.26, -6.544, 7.965], [-0.002, -4.366, 7.962], [-1.26, -3.636, 8.471], [-1.259, -7.999, 8.474], [-3.781, -3.635, 8.474], [-0.002, -1.455, 8.476], [-0.002, -5.818, 8.478], [1.257, -7.995, 8.475], [-2.52, -1.455, 8.477], [-2.518, -5.816, 8.479], [-1.258, -7.992, 10.02], [0.001, -1.451, 10.026], [0.002, -5.815, 10.027], [-2.516, -5.816, 10.027], [-2.516, -1.451, 10.024], [-3.775, -3.639, 10.025], [1.261, -7.994, 10.021], [-1.259, -3.638, 10.022], [-0.0, -2.91, 10.499], [-2.517, -2.907, 10.504], [-1.257, -5.09, 10.513], [0.002, -7.269, 10.509], [-2.516, -7.269, 10.514], [1.26, -5.091, 10.516], [-1.257, -0.724, 10.512], [-3.774, -0.724, 10.51], [-1.261, -5.1, 11.62], [0.008, -2.901, 11.613], [-2.519, -2.9, 11.611], [0.0, -7.271, 11.61], [-2.516, -7.269, 11.614], [1.264, -5.099, 11.62], [-1.259, -0.72, 11.614], [-3.773, -0.72, 11.609], [0.386, -8.163, 14.069], [-2.64, -5.768, 14.111], [-1.111, -8.659, 14.157], [-3.049, -2.613, 14.17], [-0.486, -3.276, 14.44], [-4.102, -1.442, 14.556], [1.482, -7.084, 14.523], [-2.411, -1.096, 14.698], [-2.988, -4.219, 14.567], [-1.841, -7.154, 14.657], [0.67, -5.57, 15.168], [-1.094, -5.655, 15.254], [-1.897, -4.312, 16.053], [-1.439, -1.331, 16.128], [0.214, -1.711, 16.102], [-2.818, -7.381, 16.182], [-3.616, -4.422, 16.244], [-0.325, -8.005, 16.646], [-1.124, -2.945, 16.755], [1.25, -6.072, 16.858], [-0.347, -0.182, 16.917], [-2.033, -5.894, 16.887], [0.574, -3.141, 16.997], [-2.145, -1.698, 17.652], [-3.799, -1.682, 17.649], [-4.456, -0.277, 18.368], [0.463, -6.293, 18.366], [-1.26, -6.102, 18.369], [-0.369, -3.288, 18.426], [-1.111, -0.467, 18.594], [-2.854, -4.201, 18.699], [-1.094, -7.696, 19.066], [-0.358, -4.832, 19.144], [-1.432, -2.099, 19.154], [0.249, -1.731, 19.234], [0.617, -7.833, 19.255], [-2.007, -6.408, 19.921], [1.385, -6.411, 19.924], [0.618, -4.981, 20.579], [-2.267, -2.358, 20.603], [-3.947, -1.99, 20.68], [-0.352, -7.977, 20.695], [-1.097, -5.114, 20.769], [-0.341, 0.105, 21.141], [-3.625, -3.621, 21.237], [-2.883, -0.798, 21.411], [-1.259, -6.71, 21.472], [0.464, -6.515, 21.481], [-1.937, -3.813, 21.468], [0.376, -2.39, 22.186], [-1.277, -2.408, 22.187]]}}, {"contact_face": "(311)", "contact_strains_percent": [0.5, -3.8], "area_angstrom2": 43.9, "formula": "C160H16B68Sc6", "electron_barrier_eV": 4.81, "hole_barrier_eV": 0.49, "interface_energy_J_per_m2": 1.43, "k_mesh": [6, 4, 1], "largest_force_eV_per_angstrom": 0.157, "relaxation_settled": true, "thickest_mixed_layer_angstrom": 0.0, "contact_atoms": 74, "contact_atoms_over_3.6_angstrom_from_the_semiconductors": 74, "structure_from_the_learned_potential": {"lattice_angstrom": [[-5.035, 0.0, 0.0], [2.518, -8.722, 0.0], [1.293, -3.122, 37.504]], "species": ["B", "B", "B", "B", "B", "Sc", "B", "B", "B", "B", "B", "B", "B", "B", "B", "B", "B", "Sc", "B", "B", "B", "B", "B", "H", "H", "H", "H", "H", "H", "H", "H", "C", "C", "C", "C", "C", "C", "C", "C", "C", "C", "C", "C", "C", "C", "C", "C", "C", "C", "C", "C", "C", "C", "C", "C", "C", "C", "C", "C", "C", "C", "C", "C", "C", "C", "C", "C", "C", "C", "C", "C", "C", "C", "C", "C", "C", "C", "C", "C", "C", "C", "C", "C", "C", "C", "C", "C", "C", "C", "C", "C", "C", "C", "C", "C", "C", "C", "C", "C", "C", "C", "C", "C", "C", "C", "C", "C", "C", "C", "C", "C", "C", "C", "C", "C", "C", "C", "C", "C", "C", "C", "C", "C", "C", "C", "C", "C", "C", "C", "C", "C", "C", "C", "C", "C", "C", "C", "C", "C", "C", "C", "C", "C", "C", "C", "C", "C", "C", "C", "C", "C", "C", "C", "C", "C", "C", "C", "C", "C", "C", "C", "C", "C", "C", "C", "C", "C", "C", "C", "C", "C", "C", "C", "C", "C", "C", "C", "C", "C", "C", "C", "C", "C", "C", "C", "C", "C", "C", "C", "C", "C", "H", "H", "H", "H", "H", "H", "H", "H", "B", "B", "B", "B", "Sc", "B", "B", "B", "B", "B", "B", "B", "B", "B", "B", "B", "B", "Sc", "B", "B", "B", "B", "B", "B", "B", "B", "B", "B", "B", "B", "Sc", "B", "B", "B", "B", "B", "B", "B", "B", "B", "B", "B", "B", "Sc", "B", "B", "B", "B", "B", "B", "B"], "cartesian_positions_angstrom": [[-0.612, -0.816, -14.784], [-3.052, -3.75, -14.608], [0.957, -6.621, -14.774], [0.184, -3.726, -14.682], [-2.352, -0.715, -14.745], [-1.5, -5.797, -14.574], [0.221, -2.077, -14.037], [0.972, -5.108, -14.016], [1.684, -8.016, -13.933], [-0.01, -7.853, -13.926], [-3.076, -2.062, -13.992], [-2.271, -3.275, -12.984], [-0.422, -3.241, -12.942], [-2.957, -4.858, -12.664], [-4.048, -1.966, -12.447], [-0.896, -7.589, -12.437], [0.379, -4.842, -12.313], [-1.592, -0.92, -12.426], [-2.63, -7.848, -12.351], [-4.152, -0.362, -12.025], [-2.156, -6.307, -12.103], [-3.808, -3.536, -11.904], [-0.56, -6.058, -11.903], [0.015, -1.434, -9.546], [-2.513, -5.809, -9.556], [-3.779, -3.647, -9.553], [-0.013, -5.802, -9.541], [1.268, -7.979, -9.537], [-2.533, -1.447, -9.54], [-1.267, -8.002, -9.531], [-1.272, -3.653, -9.544], [-0.001, -1.452, -8.445], [-2.524, -5.814, -8.454], [-0.01, -5.813, -8.442], [1.26, -7.992, -8.437], [-3.781, -3.634, -8.442], [-1.262, -7.994, -8.431], [-2.52, -1.453, -8.439], [-1.266, -3.634, -8.442], [-0.0, -7.265, -7.957], [1.253, -5.091, -7.964], [-1.26, -0.729, -7.966], [-1.27, -5.089, -7.963], [-0.004, -2.906, -7.963], [-2.519, -7.261, -7.956], [-3.779, -0.729, -7.962], [-2.524, -2.905, -7.961], [-0.002, -7.266, -6.418], [-2.519, -7.262, -6.417], [-1.273, -5.094, -6.417], [-1.27, -0.729, -6.42], [1.247, -5.093, -6.42], [-3.784, -0.729, -6.421], [-0.005, -2.902, -6.422], [-2.526, -2.906, -6.417], [-1.258, -6.548, -5.906], [1.256, -6.547, -5.904], [-3.784, -2.181, -5.908], [2.51, -8.717, -5.911], [-0.01, -8.719, -5.908], [-0.013, -4.356, -5.91], [-1.265, -2.184, -5.906], [-2.532, -4.358, -5.905], [-1.263, -6.541, -4.364], [1.256, -6.539, -4.366], [-3.78, -2.18, -4.366], [0.0, -8.721, -4.369], [-0.001, -0.003, -4.367], [-1.259, -2.182, -4.365], [-0.002, -4.358, -4.365], [-2.518, -4.359, -4.364], [-0.004, -1.456, -3.847], [1.257, -7.993, -3.853], [-0.003, -5.813, -3.85], [-2.518, -1.452, -3.852], [-1.258, -7.996, -3.852], [-2.522, -5.813, -3.85], [-3.777, -3.634, -3.848], [-1.261, -3.633, -3.849], [0.0, -1.454, -2.313], [1.259, -7.995, -2.313], [0.0, -5.814, -2.313], [-2.518, -1.454, -2.313], [-1.259, -7.995, -2.313], [-2.518, -5.814, -2.313], [-3.777, -3.634, -2.313], [-1.259, -3.634, -2.313], [-3.777, -0.727, -1.799], [-2.518, -7.268, -1.799], [1.259, -5.088, -1.799], [-1.259, -0.727, -1.799], [0.0, -7.268, -1.799], [-1.259, -5.088, -1.799], [-2.518, -2.907, -1.799], [0.0, -2.907, -1.799], [-3.777, -0.727, -0.257], [-2.518, -7.268, -0.257], [1.259, -5.088, -0.257], [-1.259, -0.727, -0.257], [0.0, -7.268, -0.257], [-1.259, -5.088, -0.257], [-2.518, -2.907, -0.257], [0.0, -2.907, -0.257], [-2.518, 0.0, 0.257], [-1.259, -6.541, 0.257], [-2.518, -4.361, 0.257], [0.0, 0.0, 0.257], [1.259, -6.541, 0.257], [0.0, -4.361, 0.257], [-1.259, -2.18, 0.257], [-3.777, -2.18, 0.257], [-2.518, 0.0, 1.799], [-1.259, -6.541, 1.799], [-2.518, -4.361, 1.799], [0.0, 0.0, 1.799], [1.259, -6.541, 1.799], [0.0, -4.361, 1.799], [-1.259, -2.18, 1.799], [-3.777, -2.18, 1.799], [1.259, -7.995, 2.313], [0.0, -5.814, 2.313], [-1.259, -3.634, 2.313], [-1.259, -7.995, 2.313], [-2.518, -5.814, 2.313], [-3.777, -3.634, 2.313], [0.0, -1.454, 2.313], [-2.518, -1.454, 2.313], [1.26, -7.994, 3.854], [0.006, -5.817, 3.852], [-1.258, -3.632, 3.852], [-1.255, -7.99, 3.848], [-2.511, -5.812, 3.849], [-3.777, -3.633, 3.852], [0.001, -1.454, 3.848], [-2.516, -1.455, 3.843], [1.266, -5.089, 4.365], [-1.258, -0.729, 4.368], [-2.512, -7.267, 4.361], [-0.001, -2.905, 4.365], [-2.517, -2.906, 4.366], [-3.774, -0.722, 4.359], [-1.253, -5.088, 4.363], [0.0, -7.27, 4.361], [1.259, -5.086, 5.904], [-1.26, -0.734, 5.902], [0.001, -2.908, 5.904], [-2.516, -7.267, 5.903], [-3.775, -0.73, 5.902], [-2.514, -2.907, 5.906], [-1.262, -5.093, 5.905], [0.003, -7.271, 5.899], [-2.518, -4.36, 6.415], [-1.256, -2.183, 6.413], [-0.003, -4.362, 6.413], [-5.041, -0.004, 6.41], [-1.254, -6.547, 6.414], [1.259, -6.541, 6.414], [-3.774, -2.186, 6.414], [0.005, -8.724, 6.412], [-1.257, -2.181, 7.952], [-1.256, -6.538, 7.952], [2.518, -8.727, 7.954], [-2.517, -4.361, 7.953], [0.003, -4.364, 7.955], [1.261, -6.541, 7.956], [-3.775, -2.183, 7.95], [0.002, -8.724, 7.952], [-2.518, -1.455, 8.477], [0.004, -1.458, 8.474], [-1.256, -7.992, 8.467], [-1.26, -3.637, 8.472], [-0.0, -5.82, 8.473], [1.26, -7.996, 8.474], [-2.512, -5.814, 8.465], [-3.772, -3.634, 8.472], [-2.52, -1.461, 10.021], [0.0, -1.463, 10.016], [-1.258, -7.999, 10.021], [1.26, -8.0, 10.023], [-1.262, -3.642, 10.019], [-0.003, -5.822, 10.016], [-2.518, -5.819, 10.015], [-3.778, -3.64, 10.019], [-3.779, -0.73, 10.505], [-2.516, -7.272, 10.508], [-2.52, -2.916, 10.509], [-1.258, -0.734, 10.507], [1.257, -5.095, 10.501], [-0.004, -2.917, 10.506], [0.0, -7.275, 10.52], [-1.26, -5.095, 10.509], [-3.792, -0.692, 11.606], [-2.506, -7.275, 11.614], [-1.244, -0.719, 11.607], [-2.509, -2.938, 11.612], [1.27, -5.094, 11.602], [-1.258, -5.099, 11.61], [-0.006, -7.276, 11.622], [-0.015, -2.925, 11.608], [0.709, -5.376, 13.953], [-2.514, -7.889, 13.972], [-0.877, -5.103, 14.116], [-0.349, -2.336, 14.048], [-2.821, -1.772, 14.454], [-1.353, -3.567, 14.386], [1.658, -6.579, 14.399], [-0.244, -0.744, 14.479], [0.376, -3.833, 14.482], [-1.667, -6.558, 14.675], [0.862, -8.171, 14.988], [-0.975, -8.13, 15.074], [-4.301, -0.658, 16.019], [-3.766, -3.59, 15.973], [-2.076, -3.391, 15.973], [-2.741, -6.317, 16.073], [-1.0, -0.61, 16.084], [-0.199, -5.655, 16.59], [-3.556, -2.0, 16.769], [1.448, -7.679, 16.723], [-2.77, -4.806, 16.824], [-1.8, -7.714, 16.694], [-1.823, -1.884, 16.828], [0.527, -3.346, 17.492], [-1.136, -3.324, 17.516], [-1.823, -4.693, 18.284], [0.672, -7.443, 18.219], [-1.054, -7.548, 18.209], [-2.675, -1.676, 18.314], [-3.517, -4.515, 18.461], [-0.18, -0.808, 18.59], [-0.985, -5.971, 18.971], [-2.694, -0.117, 18.994], [-3.781, -2.858, 18.986], [-2.097, -3.209, 19.116], [0.738, -5.881, 19.093], [-1.849, -7.255, 19.788], [1.531, -7.277, 19.78], [0.722, -8.662, 20.477], [0.424, -2.641, 20.44], [-1.268, -2.971, 20.567], [-0.213, -5.723, 20.556], [-1.012, -8.594, 20.547], [-2.705, -5.023, 20.968], [-1.016, -1.307, 21.103], [-0.176, -4.164, 21.236], [-1.037, -7.041, 21.365], [0.686, -7.084, 21.333], [-4.358, -1.144, 21.252], [-1.993, -2.478, 22.06], [-3.652, -2.502, 22.036]]}, "structure_relaxed_in_r2scan": {"lattice_angstrom": [[-5.035, 0.0, 0.0], [2.518, -8.722, 0.0], [1.287, -3.176, 37.959]], "species": ["B", "B", "B", "B", "B", "Sc", "B", "B", "B", "B", "B", "B", "B", "B", "B", "B", "B", "Sc", "B", "B", "B", "B", "B", "H", "H", "H", "H", "H", "H", "H", "H", "C", "C", "C", "C", "C", "C", "C", "C", "C", "C", "C", "C", "C", "C", "C", "C", "C", "C", "C", "C", "C", "C", "C", "C", "C", "C", "C", "C", "C", "C", "C", "C", "C", "C", "C", "C", "C", "C", "C", "C", "C", "C", "C", "C", "C", "C", "C", "C", "C", "C", "C", "C", "C", "C", "C", "C", "C", "C", "C", "C", "C", "C", "C", "C", "C", "C", "C", "C", "C", "C", "C", "C", "C", "C", "C", "C", "C", "C", "C", "C", "C", "C", "C", "C", "C", "C", "C", "C", "C", "C", "C", "C", "C", "C", "C", "C", "C", "C", "C", "C", "C", "C", "C", "C", "C", "C", "C", "C", "C", "C", "C", "C", "C", "C", "C", "C", "C", "C", "C", "C", "C", "C", "C", "C", "C", "C", "C", "C", "C", "C", "C", "C", "C", "C", "C", "C", "C", "C", "C", "C", "C", "C", "C", "C", "C", "C", "C", "C", "C", "C", "C", "C", "C", "C", "C", "C", "C", "C", "C", "C", "H", "H", "H", "H", "H", "H", "H", "H", "B", "B", "B", "B", "Sc", "B", "B", "B", "B", "B", "B", "B", "B", "B", "B", "B", "B", "Sc", "B", "B", "B", "B", "B", "B", "B", "B", "B", "B", "B", "B", "Sc", "B", "B", "B", "B", "B", "B", "B", "B", "B", "B", "B", "B", "Sc", "B", "B", "B", "B", "B", "B", "B"], "cartesian_positions_angstrom": [[-0.541, -0.855, -15.056], [-3.138, -3.616, -14.95], [1.057, -6.616, -14.982], [0.144, -3.782, -14.928], [-2.241, -0.663, -14.827], [-1.436, -5.718, -14.706], [0.303, -2.134, -14.303], [1.102, -5.096, -14.246], [1.621, -8.142, -14.166], [-0.034, -7.769, -14.194], [-3.012, -2.032, -14.123], [-2.21, -3.372, -13.318], [-0.446, -3.291, -13.238], [-2.954, -4.873, -12.72], [-4.094, -1.933, -12.631], [-1.007, -7.531, -12.765], [0.37, -4.801, -12.576], [-1.59, -1.002, -12.518], [-2.696, -7.881, -12.614], [-4.158, -0.328, -12.234], [-2.222, -6.376, -12.212], [-3.753, -3.484, -12.175], [-0.734, -5.871, -12.122], [0.006, -1.451, -9.562], [-2.514, -5.815, -9.561], [-3.776, -3.638, -9.562], [0.0, -5.814, -9.562], [1.262, -7.985, -9.563], [-2.524, -1.452, -9.564], [-1.26, -7.987, -9.564], [-1.256, -3.641, -9.566], [0.001, -1.454, -8.456], [-2.517, -5.811, -8.461], [0.002, -5.815, -8.461], [1.26, -7.992, -8.46], [-3.776, -3.634, -8.458], [-1.258, -7.992, -8.461], [-2.516, -1.453, -8.453], [-1.258, -3.634, -8.462], [0.002, -7.268, -7.972], [1.26, -5.087, -7.971], [-1.257, -0.724, -7.975], [-1.256, -5.087, -7.972], [0.001, -2.908, -7.973], [-2.517, -7.265, -7.972], [-3.776, -0.724, -7.974], [-2.517, -2.909, -7.974], [0.001, -7.269, -6.424], [-2.517, -7.266, -6.424], [-1.258, -5.086, -6.425], [-1.259, -0.726, -6.424], [1.258, -5.086, -6.424], [-3.776, -0.726, -6.423], [-0.001, -2.908, -6.424], [-2.518, -2.908, -6.423], [-1.257, -6.539, -5.911], [1.259, -6.54, -5.912], [-3.777, -2.18, -5.912], [2.518, -8.72, -5.912], [0.0, -8.722, -5.91], [-0.0, -4.361, -5.909], [-1.259, -2.179, -5.912], [-2.517, -4.363, -5.912], [-1.259, -6.541, -4.37], [1.258, -6.541, -4.37], [-3.778, -2.181, -4.37], [-0.001, -8.722, -4.367], [-0.0, -0.001, -4.368], [-1.259, -2.179, -4.369], [0.001, -4.361, -4.367], [-2.518, -4.36, -4.37], [0.001, -1.454, -3.854], [1.259, -7.994, -3.855], [0.0, -5.815, -3.854], [-2.519, -1.455, -3.855], [-1.259, -7.994, -3.855], [-2.518, -5.814, -3.855], [-3.776, -3.634, -3.854], [-1.258, -3.633, -3.855], [0.0, -1.454, -2.313], [1.259, -7.995, -2.313], [0.0, -5.814, -2.313], [-2.518, -1.454, -2.313], [-1.259, -7.995, -2.313], [-2.518, -5.814, -2.313], [-3.777, -3.634, -2.313], [-1.259, -3.634, -2.313], [-3.777, -0.727, -1.799], [-2.518, -7.268, -1.799], [1.259, -5.088, -1.799], [-1.259, -0.727, -1.799], [0.0, -7.268, -1.799], [-1.259, -5.088, -1.799], [-2.518, -2.907, -1.799], [0.0, -2.907, -1.799], [-3.777, -0.727, -0.257], [-2.518, -7.268, -0.257], [1.259, -5.088, -0.257], [-1.259, -0.727, -0.257], [0.0, -7.268, -0.257], [-1.259, -5.088, -0.257], [-2.518, -2.907, -0.257], [0.0, -2.907, -0.257], [-2.518, 0.0, 0.257], [-1.259, -6.541, 0.257], [-2.518, -4.361, 0.257], [0.0, 0.0, 0.257], [1.259, -6.541, 0.257], [0.0, -4.361, 0.257], [-1.259, -2.18, 0.257], [-3.777, -2.18, 0.257], [-2.518, 0.0, 1.799], [-1.259, -6.541, 1.799], [-2.518, -4.361, 1.799], [0.0, 0.0, 1.799], [1.259, -6.541, 1.799], [0.0, -4.361, 1.799], [-1.259, -2.18, 1.799], [-3.777, -2.18, 1.799], [1.259, -7.995, 2.313], [0.0, -5.814, 2.313], [-1.259, -3.634, 2.313], [-1.259, -7.995, 2.313], [-2.518, -5.814, 2.313], [-3.777, -3.634, 2.313], [0.0, -1.454, 2.313], [-2.518, -1.454, 2.313], [1.257, -7.997, 3.854], [-0.003, -5.818, 3.854], [-1.26, -3.634, 3.854], [-1.262, -7.996, 3.854], [-2.521, -5.82, 3.853], [-3.778, -3.635, 3.855], [-0.0, -1.455, 3.854], [-2.518, -1.454, 3.853], [1.257, -5.09, 4.366], [-1.259, -0.728, 4.368], [-2.52, -7.271, 4.369], [-0.001, -2.908, 4.368], [-2.518, -2.908, 4.368], [-3.776, -0.728, 4.367], [-1.263, -5.09, 4.366], [-0.002, -7.271, 4.369], [1.257, -5.089, 5.907], [-1.262, -0.729, 5.909], [-0.002, -2.91, 5.91], [-2.52, -7.27, 5.909], [-3.778, -0.729, 5.908], [-2.519, -2.909, 5.909], [-1.262, -5.091, 5.908], [-0.002, -7.271, 5.91], [-2.519, -4.363, 6.42], [-1.26, -2.182, 6.421], [-0.002, -4.364, 6.422], [-5.038, -0.003, 6.422], [-1.261, -6.544, 6.422], [1.256, -6.542, 6.423], [-3.778, -2.183, 6.423], [-0.001, -8.725, 6.422], [-1.26, -2.184, 7.963], [-1.26, -6.541, 7.964], [2.515, -8.723, 7.964], [-2.52, -4.363, 7.962], [0.0, -4.364, 7.963], [1.258, -6.542, 7.965], [-3.778, -2.183, 7.965], [-0.001, -8.724, 7.965], [-2.518, -1.457, 8.475], [-0.002, -1.455, 8.475], [-1.26, -7.996, 8.476], [-1.259, -3.638, 8.473], [-0.0, -5.816, 8.479], [1.258, -7.995, 8.477], [-2.519, -5.815, 8.48], [-3.778, -3.637, 8.475], [-2.517, -1.454, 10.026], [0.001, -1.455, 10.025], [-1.257, -7.993, 10.026], [1.258, -7.994, 10.026], [-1.258, -3.636, 10.022], [0.001, -5.813, 10.025], [-2.517, -5.814, 10.027], [-3.776, -3.636, 10.024], [-3.776, -0.726, 10.509], [-2.518, -7.268, 10.512], [-2.517, -2.909, 10.507], [-1.258, -0.726, 10.509], [1.26, -5.088, 10.515], [0.001, -2.909, 10.508], [0.002, -7.266, 10.514], [-1.258, -5.088, 10.514], [-3.783, -0.724, 11.618], [-2.519, -7.268, 11.615], [-1.252, -0.725, 11.614], [-2.511, -2.92, 11.614], [1.258, -5.088, 11.616], [-1.256, -5.089, 11.614], [0.003, -7.258, 11.617], [0.0, -2.91, 11.612], [0.569, -5.536, 14.103], [-2.461, -7.927, 14.156], [-0.925, -5.04, 14.201], [-0.33, -2.367, 14.209], [-2.835, -1.727, 14.503], [-1.385, -3.537, 14.617], [1.663, -6.612, 14.563], [-0.283, -0.756, 14.613], [0.308, -3.872, 14.731], [-1.662, -6.542, 14.714], [0.854, -8.138, 15.203], [-0.917, -8.053, 15.294], [-4.233, -0.663, 16.108], [-3.77, -3.639, 16.176], [-2.113, -3.277, 16.16], [-2.647, -6.317, 16.231], [-0.919, -0.554, 16.289], [-0.159, -5.673, 16.699], [-3.466, -2.028, 16.819], [1.427, -7.627, 16.902], [-2.694, -4.796, 16.97], [-1.855, -7.802, 16.931], [-1.763, -1.837, 17.045], [0.556, -3.285, 17.7], [-1.098, -3.294, 17.706], [-1.757, -4.703, 18.419], [0.64, -7.4, 18.41], [-1.081, -7.599, 18.417], [-2.698, -1.688, 18.481], [-3.444, -4.509, 18.66], [-0.162, -0.785, 18.745], [-0.914, -6.004, 19.118], [-2.691, -0.144, 19.194], [-3.769, -2.876, 19.207], [-2.091, -3.253, 19.29], [0.799, -5.869, 19.316], [-1.827, -7.297, 19.97], [1.564, -7.302, 19.966], [0.796, -8.723, 20.634], [0.424, -2.616, 20.654], [-1.254, -2.99, 20.738], [-0.182, -5.722, 20.748], [-0.914, -8.586, 20.826], [-2.677, -5.092, 21.203], [-0.933, -1.357, 21.294], [-0.187, -4.176, 21.467], [-1.079, -6.994, 21.524], [0.643, -7.185, 21.524], [-4.277, -1.167, 21.526], [-1.969, -2.587, 22.239], [-3.623, -2.578, 22.242]]}}], "notes_on_the_results": {"notes": ["at hole barriers under 0.59 eV the Fermi level is inside r²SCAN's own valence band, whose holes may hold the barrier up", "the search could add or remove atoms at the chemical potentials given, as if from a reservoir, and the interface energy includes what that gained; had the two crystals been their only source, with pure elements left over, the same cells would give 1.52 J/m², or less if those elements reacted in turn"]}, "run_times": ["structure search with the learned potential PET-MAD, 4 runs (142 to 250 atoms): 942 to 1,869 s each on 16 vCPUs (AMD EPYC).", "r²SCAN relaxation in our DFT code, 2 runs (250 atoms): 569 to 682 s each on 16 vCPUs (AMD EPYC, Intel Xeon).", "r²SCAN single point in our DFT code, 2 runs (250 atoms): 1,173 to 1,327 s each on 16 vCPUs (Intel Xeon)."]}